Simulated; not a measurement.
{"formula": "HgZn3Se4", "space_group": "Pmn2_1", "property": "phonon spectrum", "method": {"name": "harmonic phonons by finite displacements in r²SCAN+rVV10", "program": "The DFT code for the forces and phonopy 4.13 for the interpolation, with our own scripts for the force constants and sums", "known_error": "In our tests of r²SCAN on insulators without moments, the highest optical frequency at Γ, without any longitudinal shift, was typically 1.3% from the measured one (91 crystals) and the entropy at 298 K 1.2% (62), with nine in ten within about 6 and 4%, but one soft polar mode was 30% too low."}, "notes": ["The force constants are from frozen waves at 8 distinct wavevectors, on a superlattice that is at least 13 Å across.", "The LO–TO splitting is from Born charges and ε∞ found by perturbation theory with r²SCAN.", "The optical frequencies at Γ are without the shift of the longitudinal modes.", "The sums over the modes are given whether or not the crystal survives to each temperature, and leave out anharmonicity and thermal expansion.", "An instability between the calculated wavevectors could be missed, as could a weak one to a uniform strain.", "The Debye temperature is that of a Debye spectrum with the same mean frequency, and can lie far from the usual one, which rests on the sound waves.", "The dispersion's lines are in the reciprocal axes of the conventional cell, and run from Γ up to the wave that doubles the primitive cell. A point with * is interpolated, which is least sure for the lowest branches, and can make a real mode imaginary. At ζ = 0 the longitudinal modes have their shift for that direction.", "Wavevectors q are in the reciprocal axes of the conventional cell.", "The values leave out spin–orbit coupling.", "The remaining notes are on the crystal's structure and ground state.", "Without spin–orbit coupling, a narrow gap in r²SCAN+rVV10 of a compound of Sb, Te, Hg or Tl can be too wide as well as too narrow."], "values": {"has_imaginary_modes": false, "highest_frequency_cm-1": 244, "optical_frequencies_at_gamma_cm-1": [30, 33, 42, 42, 48, 51, 51, 61, 70, 72, 74, 78, 84, 86, 122, 126, 137, 144, 151, 155, 156, 162, 170, 173, 180, 180, 182, 186, 189, 195, 203, 205, 207, 209, 211, 213, 213, 214, 216, 216, 218, 220, 222, 224, 228], "highest_longitudinal_frequency_at_gamma_cm-1": 244, "frequencies_at_zone_boundary_cm-1": {"q = (0, 1/2, 0)": [27, 29, 31, 34, 35, 40, 44, 51, 53, 54, 65, 65, 71, 74, 82, 83, 91, 96, 130, 140, 145, 148, 152, 155, 166, 171, 174, 180, 181, 185, 189, 197, 197, 203, 204, 204, 209, 210, 210, 212, 215, 217, 217, 222, 223, 224, 231, 238], "q = (0, 0, 1/2)": [30, 30, 30, 30, 36, 36, 48, 48, 53, 53, 62, 62, 70, 70, 78, 78, 105, 105, 140, 140, 146, 146, 156, 156, 173, 173, 174, 174, 182, 182, 201, 201, 201, 201, 207, 207, 207, 207, 214, 214, 214, 214, 217, 217, 222, 222, 232, 232], "q = (1/2, 0, 0)": [32, 32, 33, 33, 43, 43, 54, 54, 57, 57, 74, 74, 80, 80, 82, 82, 84, 84, 135, 135, 143, 143, 151, 151, 172, 172, 172, 172, 179, 179, 190, 190, 201, 201, 206, 206, 209, 209, 216, 216, 218, 218, 221, 221, 223, 223, 233, 233], "q = (0, 1/2, 1/2)": [32, 32, 35, 35, 37, 37, 55, 55, 62, 62, 64, 64, 66, 66, 68, 68, 118, 118, 126, 126, 144, 144, 156, 156, 171, 171, 179, 179, 182, 182, 200, 200, 203, 203, 206, 206, 211, 211, 212, 212, 215, 215, 217, 217, 225, 225, 229, 229], "q = (1/2, 0, 1/2)": [34, 34, 35, 35, 41, 41, 58, 58, 60, 60, 66, 66, 77, 77, 79, 79, 110, 110, 120, 120, 146, 146, 157, 157, 170, 170, 177, 177, 181, 181, 196, 196, 201, 201, 206, 206, 210, 210, 214, 214, 218, 218, 219, 219, 226, 226, 228, 228], "q = (1/2, 1/2, 0)": [35, 35, 38, 38, 40, 40, 57, 57, 59, 59, 68, 68, 79, 79, 81, 81, 105, 105, 116, 116, 148, 148, 152, 152, 170, 170, 173, 173, 184, 184, 189, 189, 196, 196, 206, 206, 210, 210, 216, 216, 220, 220, 222, 222, 224, 224, 231, 231], "q = (1/2, 1/2, 1/2)": [36, 36, 37, 37, 40, 40, 64, 64, 65, 65, 67, 67, 70, 70, 72, 72, 129, 129, 132, 132, 134, 134, 145, 145, 169, 169, 171, 171, 183, 183, 199, 199, 204, 204, 210, 210, 212, 212, 214, 214, 218, 218, 221, 221, 222, 222, 224, 224]}, "dispersion_cm-1": {"(ζ, 0, 0)": {"ζ = 0": [0, 0, 0, 30, 33, 42, 43, 48, 51, 51, 61, 70, 72, 74, 78, 84, 86, 122, 126, 137, 148, 151, 155, 156, 162, 170, 173, 180, 181, 182, 186, 194, 195, 203, 205, 209, 211, 213, 213, 214, 216, 216, 218, 219, 222, 224, 228, 238], "ζ = 1/4*": [18, 19, 33, 36, 37, 40, 51, 52, 53, 59, 62, 65, 74, 77, 79, 83, 86, 107, 133, 138, 144, 149, 152, 153, 167, 171, 173, 175, 179, 182, 190, 194, 197, 201, 205, 208, 210, 210, 215, 215, 216, 218, 220, 221, 222, 223, 228, 237], "ζ = 1/2": [32, 32, 33, 33, 43, 43, 54, 54, 57, 57, 74, 74, 80, 80, 82, 82, 84, 84, 135, 135, 143, 143, 151, 151, 172, 172, 172, 172, 179, 179, 190, 190, 201, 201, 206, 206, 209, 209, 216, 216, 218, 218, 221, 221, 223, 223, 233, 233]}, "(0, ζ, 0)": {"ζ = 0": [0, 0, 0, 30, 33, 42, 42, 48, 51, 53, 61, 70, 72, 74, 78, 83, 86, 122, 126, 137, 144, 151, 155, 156, 162, 170, 180, 180, 182, 183, 186, 189, 195, 203, 205, 207, 211, 213, 213, 214, 216, 216, 218, 220, 220, 222, 224, 244], "ζ = 1/4*": [19, 19, 30, 36, 39, 41, 42, 50, 51, 55, 62, 67, 70, 71, 73, 83, 83, 122, 126, 134, 146, 147, 155, 157, 164, 171, 176, 181, 181, 185, 190, 191, 192, 203, 205, 206, 211, 211, 212, 213, 215, 217, 218, 219, 222, 224, 227, 242], "ζ = 1/2": [27, 29, 31, 34, 35, 40, 44, 51, 53, 54, 65, 65, 71, 74, 82, 83, 91, 96, 130, 140, 145, 148, 152, 155, 166, 171, 174, 180, 181, 185, 189, 197, 197, 203, 204, 204, 209, 210, 210, 212, 215, 217, 217, 222, 223, 224, 231, 238]}, "(0, 0, ζ)": {"ζ = 0": [0, 0, 0, 30, 33, 42, 42, 48, 51, 53, 61, 70, 72, 74, 78, 83, 86, 122, 126, 137, 144, 151, 155, 159, 162, 170, 173, 180, 180, 182, 189, 195, 199, 203, 205, 207, 209, 211, 213, 214, 216, 216, 217, 218, 220, 224, 228, 243], "ζ = 1/4*": [20, 20, 30, 32, 36, 42, 43, 50, 51, 60, 61, 64, 69, 73, 76, 78, 79, 131, 131, 139, 144, 149, 151, 159, 165, 172, 176, 178, 179, 184, 195, 198, 201, 203, 203, 207, 210, 211, 213, 214, 215, 217, 218, 218, 220, 221, 226, 240], "ζ = 1/2": [30, 30, 30, 30, 36, 36, 48, 48, 53, 53, 62, 62, 70, 70, 78, 78, 105, 105, 140, 140, 146, 146, 156, 156, 173, 173, 174, 174, 182, 182, 201, 201, 201, 201, 207, 207, 207, 207, 214, 214, 214, 214, 217, 217, 222, 222, 232, 232]}}, "density_of_states": {"bin_width_cm-1": 20, "percent_of_modes": [0, 11, 8, 14, 3, 2, 5, 8, 9, 9, 23, 10, 0]}, "mean_frequency_cm-1": 142, "mean_frequency_by_element_cm-1": {"Hg": 63, "Zn": 146, "Se": 159}, "debye_temperature_of_the_mean_frequency_K": 272, "widest_gap_cm-1": 0, "zero_point_energy_meV_per_atom": 26.4, "vibrational_free_energy_meV_per_atom": {"50 K": 25, "100 K": 19, "200 K": -5, "298 K": -41, "600 K": -194, "1000 K": -456}, "vibrational_entropy_J_per_K_mol_atoms": {"50 K": 6.8, "100 K": 16.0, "200 K": 30.1, "298 K": 39.4, "600 K": 56.4, "1000 K": 69.0}, "isochoric_heat_capacity_J_per_K_mol_atoms": {"50 K": 9.5, "100 K": 17.4, "200 K": 22.5, "298 K": 23.8, "600 K": 24.6, "1000 K": 24.8}, "isochoric_specific_heat_at_298_K_J_per_g_K": 0.267, "mean_on_site_force_constant_N_per_m": {"Hg": 75, "Zn": 99, "Se": 135}, "rms_displacement_along_one_axis_at_298_K_Å": {"Hg": 0.152, "Zn": 0.121, "Se": 0.108}, "rms_displacement_along_one_axis_at_0_K_Å": {"Hg": 0.044, "Zn": 0.049, "Se": 0.043}, "rms_displacement_by_axis_at_298_K_Å": {"Hg": {"a": 0.151, "b": 0.156, "c": 0.149}, "Zn": {"a": 0.122, "b": 0.122, "c": 0.121}, "Se": {"a": 0.108, "b": 0.109, "c": 0.106}}}, "structure": {"cell": {"a": 8.127, "b": 7.031, "c": 6.69}, "sites": [["Hg", "2a", 0, 0.1651, 0], ["Zn", "2a", 0, 0.8261, 0.4948], ["Zn", "4b", 0.2495, 0.3357, 0.4927], ["Se", "2a", 0, 0.161, 0.3953], ["Se", "2a", 0, 0.8109, 0.86], ["Se", "4b", 0.2364, 0.6579, 0.3583]], "relaxed_in": "r²SCAN+rVV10", "starting_structure": "a calculated one from the Alexandria database"}, "ground_state": {"method": "r²SCAN+rVV10", "program": "dft", "energy_above_hull_meV_per_atom": 15, "magnetic_order": "none"}, "notes_on_the_results": {"notes": ["The zone's boundary is listed only where a wave doubles the cell. The softest mode there has 60% of its kinetic energy on Hg, 28% on Se and 13% on Zn, and moves the atoms mostly along a. Hg moves furthest.", "The spectrum has no gap wider than 6 cm⁻¹."]}, "run_times": {"this_property": ["r²SCAN+rVV10 single point (16 atoms, 64 k-points): 55 s on 4 vCPUs (AMD EPYC).", "r²SCAN+rVV10 single point, 123 runs: from 16 s (16 atoms, 64 k-points) to 61 s (32 atoms, 32 k-points) on 16 vCPUs, summing to 75 min.", "r²SCAN DFPT permittivity and Born charges with their ground state (16 atoms, 72 k-points, 294-point k-mesh for the density and further k-points of its own for the field's response): 3.8 min on 16 vCPUs (AMD EPYC).", "phonopy, phonon spectrum and thermal properties from given force constants (16 atoms): 5 s on 4 vCPUs (Intel Xeon).", "phonopy, phonon density of states from given force constants (16 atoms): 2 s on 4 vCPUs (Intel Xeon).", "phonopy, phonon dispersion from given force constants (16 atoms): 2 s on 4 vCPUs (Intel Xeon).", "Together these used 21 vCPU-hours."]}}